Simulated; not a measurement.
{"material": "amorphous Ge₃₆Si₂₇Te₂₁Se₁₆", "family": "selector and phase-change alloys", "design": {"base": "Ge", "second": "Te", "second_percent": 21, "third": "Si", "third_percent": 27, "fourth": "Se", "fourth_percent": 16}, "nominal_atomic_percent": {"Ge": 36.0, "Se": 16.0, "Si": 27.0, "Te": 21.0}, "method": "One cell of this glass, which learned potentials quenched from the melt and DFT then relaxed. One cell's values scatter about the glass's. The melts were cooled under a load, which was chosen to bring six trial glasses near their measured densities. So fast a quench leaves more disorder than a real glass has, and the composition may really crystallise or unmix. VASP then calculated the cells in r²SCAN+rVV10 at one k-point, without spin. A cell counts as relaxed if no force is over 0.15 eV/Å. A learned potential proposes how the ions follow a strain or a field, and directions in which it slides are pinned. That can leave one cell's modulus a fifth too high. The moduli are Voigt's averages, an upper bound. Neighbours are counted within 0.4 Å of the sum of their covalent radii but not across four-membered rings, and their means are over the atoms. The mean bond length averages each kind of bond's median. The formation energy is from the elements' crystals and molecules, whose runs had their own cutoff and k-meshes, with no correction. The electrons' responses are plain r²SCAN's. The spectrum is of independent electrons on a finer mesh, with the empty bands raised by HSE06's shift. Tauc's line is fitted where α is 100,000 to 400,000 per cm. The index is at 1550 nm, from that spectrum alone. The index leaves out the defects' absorption, below the Tauc gap or under 0.25 eV in r²SCAN. A nearly gapless cell's index can be a fifth from the others'.", "check_against_measurements": {"summary": "Against measurements on chalcogenide films and glasses, this method's mean error, and its root-mean-square error in a change, were: density 3% low and 4% (32 cases, and 1 with no value); Young's modulus 14% low and 20% (32 cases); index 7% high and 11% (18 cases); dielectric constant κ 4% high and 24% (8 cases, and 2 with no value); Tauc gap 22% low and 29% (27 cases). Over amorphous materials of all sorts, they were 1% high and 2% for 50 bond lengths, and 1% high and 13% for 53 coordination numbers. Between like materials the Tauc gap did no better than predicting no change. There were too few cases to judge dielectric constant κ. No formation energy or thermal conductivity was compared.", "properties": {"density": {"bar": "met", "least_change_taken_as_resolved": "10%"}, "Young's modulus": {"bar": "missed, with an error in a change of 20%, against a bar of 13% and 44% for predicting no change", "least_change_taken_as_resolved": "22%"}, "refractive index": {"bar": "missed, with an error in a change of 11%, against a bar of 3.5% and 22% for predicting no change", "least_change_taken_as_resolved": "13%"}, "mean bond length": {"bar": "missed, with an error in a change of 2.7% among films, against a bar of 2% and 22% for predicting no change", "least_change_taken_as_resolved": "4%"}, "mean coordination number": {"bar": "missed, with an error in a change of 13% (15% among films), against a bar of 10% and 69% for predicting no change", "least_change_taken_as_resolved": "17%"}}, "failed": {"Tauc gap, between like materials": "an error in a change of 29%, against a bar of 9% and 24% for predicting no change"}}, "atoms_in_the_cell": {"Ge": 36, "Se": 16, "Si": 27, "Te": 21}, "density_g_per_cm3": 4.506, "youngs_modulus_gpa": 42.089, "mean_coordination": 3.24, "mean_bond_length_angstrom": 2.486, "formation_energy_ev_per_atom": 0.019, "refractive_index": 4.135, "tauc_gap_ev": 0.566, "bulk_modulus_gpa": 29.811, "shear_modulus_gpa": 16.64, "hse06_gap_between_levels_at_gamma_ev": 0.417, "failures": ["It gave no response to a field. Its gap in r²SCAN is under 0.25 eV, which is too narrow for a finite field."], "structure_from_the_learned_potential": {"cubic_cell_side_angstrom": 13.952, "positions_angstrom": {"Ge": [[1.609, 3.981, 6.435], [1.355, 5.804, 2.701], [8.178, 13.946, 9.453], [7.562, 11.094, 4.57], [0.506, 8.474, 12.777], [0.677, 5.334, 11.935], [5.968, 5.262, 7.717], [3.721, 9.848, 0.711], [3.218, 7.746, 5.993], [13.438, 8.96, 1.087], [4.261, 9.178, 4.377], [6.985, 6.269, 9.791], [3.509, 1.696, 1.344], [8.324, 13.032, 0.72], [13.134, 0.869, 8.408], [7.491, 7.033, 6.521], [9.379, 5.856, 9.323], [2.56, 5.65, 4.865], [6.147, 9.622, 1.245], [9.504, 13.81, 7.372], [5.508, 1.095, 2.796], [10.01, 2.249, 7.078], [5.63, 0.19, 11.576], [2.878, 0.027, 6.479], [1.377, 9.209, 6.676], [12.666, 10.799, 4.949], [5.37, 2.505, 10.526], [2.711, 3.477, 8.548], [9.438, 2.298, 2.648], [4.072, 7.892, 11.636], [6.649, 0.996, 5.137], [9.907, 3.445, 9.279], [12.361, 10.845, 2.406], [13.744, 3.836, 2.003], [0.826, 11.763, 6.16], [3.197, 5.957, 1.087]], "Se": [[10.808, 2.067, 0.509], [6.804, 4.775, 1.539], [11.677, 3.084, 10.855], [10.625, 10.375, 6.273], [10.002, 10.56, 1.846], [9.777, 6.575, 7.099], [7.707, 11.783, 12.672], [11.092, 13.289, 11.951], [9.161, 5.012, 12.885], [4.948, 12.729, 2.407], [4.727, 4.691, 4.359], [9.073, 8.811, 12.361], [9.647, 7.441, 3.92], [9.615, 10.742, 9.599], [1.475, 2.131, 2.985], [9.987, 13.937, 3.712]], "Si": [[1.632, 1.839, 5.313], [2.961, 7.088, 9.68], [8.423, 13.305, 5.252], [5.15, 6.04, 2.528], [5.991, 8.166, 3.141], [11.961, 2.949, 5.898], [9.162, 12.468, 11.074], [4.408, 4.316, 11.802], [7.762, 8.567, 4.625], [3.412, 3.817, 13.92], [10.339, 6.943, 12.615], [3.193, 11.311, 12.832], [5.779, 6.211, 11.874], [9.65, 8.341, 1.855], [2.564, 9.79, 2.834], [5.089, 1.016, 6.998], [0.845, 8.124, 2.867], [2.773, 7.911, 13.638], [7.88, 8.258, 0.315], [13.011, 4.825, 10.227], [10.846, 11.874, 7.966], [7.268, 6.099, 13.688], [6.952, 11.672, 2.26], [10.62, 13.788, 0.234], [5.033, 3.055, 8.201], [2.549, 4.928, 10.462], [4.452, 7.141, 7.908]], "Te": [[11.627, 6.939, 0.927], [8.035, 3.184, 5.655], [13.255, 0.749, 5.627], [12.746, 13.201, 1.433], [11.505, 4.161, 3.82], [11.582, 7.054, 10.384], [1.494, 11.944, 3.416], [7.123, 1.418, 0.701], [5.737, 13.206, 8.85], [6.529, 8.595, 8.498], [1.072, 3.014, 13.228], [0.769, 11.121, 12.421], [5.255, 11.064, 5.85], [13.178, 12.153, 8.864], [1.902, 0.946, 8.861], [13.403, 8.194, 5.042], [0.867, 8.44, 9.144], [3.231, 13.837, 12.677], [8.083, 2.281, 10.821], [4.727, 10.345, 11.057], [13.173, 4.714, 7.357]]}}, "structure_relaxed_by_dft": {"cubic_cell_side_angstrom": 13.918, "positions_angstrom": {"Ge": [[1.584, 3.928, 6.43], [1.412, 5.77, 2.686], [8.192, 0.053, 9.413], [7.517, 11.12, 4.635], [0.633, 8.335, 12.666], [0.659, 5.472, 12.174], [5.975, 5.138, 7.668], [3.721, 9.846, 0.727], [3.185, 7.696, 6.03], [13.457, 8.905, 0.969], [4.21, 9.14, 4.406], [7.059, 6.147, 9.737], [3.5, 1.561, 1.278], [8.237, 12.967, 0.635], [12.927, 0.894, 8.317], [7.501, 7.038, 6.529], [9.488, 5.854, 9.285], [2.556, 5.601, 4.885], [6.122, 9.612, 1.29], [9.533, 13.827, 7.361], [5.511, 1.159, 2.755], [10.06, 2.284, 7.008], [5.654, 0.227, 11.753], [2.819, 13.886, 6.537], [1.406, 9.236, 6.755], [12.624, 10.905, 4.84], [5.426, 2.487, 10.572], [2.576, 3.491, 8.629], [9.253, 2.123, 2.61], [4.177, 7.853, 11.608], [6.613, 1.064, 5.142], [10.097, 3.463, 9.225], [12.395, 10.837, 2.28], [13.809, 3.725, 2.069], [0.905, 11.776, 6.107], [3.295, 5.942, 1.113]], "Se": [[10.64, 2.065, 0.475], [6.895, 4.734, 1.618], [11.896, 3.197, 10.768], [10.583, 10.363, 6.192], [10.027, 10.556, 1.711], [9.806, 6.636, 7.074], [7.609, 11.702, 12.559], [11.066, 13.141, 11.915], [9.179, 4.974, 12.872], [4.921, 12.723, 2.505], [4.762, 4.681, 4.415], [8.913, 8.763, 12.295], [9.627, 7.51, 3.886], [9.536, 10.698, 9.493], [1.602, 2.006, 3.017], [10.005, 13.815, 3.744]], "Si": [[1.601, 1.776, 5.33], [2.972, 6.981, 9.714], [8.387, 13.332, 5.291], [5.227, 6.014, 2.585], [5.977, 8.151, 3.197], [11.866, 2.957, 5.551], [9.116, 12.406, 10.995], [4.415, 4.275, 11.834], [7.751, 8.609, 4.652], [3.495, 3.76, 0.055], [10.261, 6.961, 12.561], [3.141, 11.307, 12.821], [5.846, 6.146, 11.835], [9.631, 8.356, 1.806], [2.532, 9.764, 2.827], [5.031, 0.996, 7.014], [0.841, 8.097, 2.829], [2.87, 7.866, 13.596], [7.817, 8.225, 0.333], [13.232, 5.038, 10.146], [10.813, 11.836, 7.901], [7.286, 6.04, 13.697], [6.925, 11.667, 2.295], [10.533, 13.757, 0.176], [4.919, 2.99, 8.271], [2.464, 4.892, 10.614], [4.455, 7.036, 7.915]], "Te": [[11.582, 6.921, 0.869], [7.926, 3.287, 5.801], [13.176, 0.718, 5.488], [12.66, 13.269, 1.411], [10.976, 4.115, 3.606], [11.603, 7.13, 10.448], [1.472, 11.956, 3.333], [6.828, 1.287, 0.365], [5.775, 13.203, 8.838], [6.522, 8.52, 8.544], [1.041, 3.087, 13.462], [0.714, 11.116, 12.492], [5.204, 11.01, 5.918], [13.135, 12.127, 8.799], [1.734, 0.968, 8.864], [13.423, 8.288, 5.041], [0.911, 8.394, 9.247], [3.168, 13.815, 12.525], [8.174, 2.337, 10.777], [4.592, 10.35, 10.95], [13.068, 4.586, 7.049]]}}, "run_times": ["melt and quench on a learned NEP in LAMMPS, and an anneal on PET-MAD-S 1.6, 6 runs (100 atoms): 745 to 1,446 s each on 4 vCPUs (AMD EPYC, Intel Xeon).", "r²SCAN+rVV10 relaxation in VASP, 6 runs (100 atoms): 340 to 1,103 s each on 16 vCPUs (AMD EPYC, Intel Xeon).", "r²SCAN response to a field in VASP, 3 runs (100 atoms): 1,032 to 3,316 s each on 16 vCPUs (AMD EPYC, Intel Xeon).", "r²SCAN+rVV10 force constants in VASP, 3 runs (100 atoms): 511 to 651 s each on 16 vCPUs (AMD EPYC).", "r²SCAN+rVV10 elastic constants in VASP, 6 runs (100 atoms): 689 to 1,181 s each on 16 vCPUs (AMD EPYC, Intel Xeon).", "HSE06 levels in VASP, 4 runs (100 atoms): 140 to 189 s each on 16 vCPUs (AMD EPYC).", "r²SCAN optical spectrum in VASP, 4 runs (100 atoms): 350 to 716 s each on 16 vCPUs (AMD EPYC).", "r²SCAN response to a field in VASP, with no result: 86 s on 16 vCPUs (AMD EPYC)."]}